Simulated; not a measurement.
{"material": "amorphous As₄₆Sb₁₈Se₃₆", "family": "selector and phase-change alloys", "design": {"base": "As", "second": "Sb", "second_percent": 18, "third": "Se", "third_percent": 36, "fourth": null, "fourth_percent": 0}, "nominal_atomic_percent": {"As": 46.0, "Sb": 18.0, "Se": 36.0}, "method": "One cell of this glass, which learned potentials quenched from the melt and DFT then relaxed. One cell's values scatter about the glass's. The melts were cooled under a load, which was chosen to bring six trial glasses near their measured densities. So fast a quench leaves more disorder than a real glass has, and the composition may really crystallise or unmix. The cells were relaxed in r²SCAN+rVV10 at one k-point, without spin, first by VASP and then more tightly by our DFT code, which moved this cell's atoms by up to 1.64 Å. The density, the neighbours, the spectrum and HSE06's levels are our DFT code's, of the cells as it left them. The moduli, the formation energy and any dielectric constant are VASP's, of the cells as VASP had left them. A cell counts as relaxed if no force is over 0.15 eV/Å. A learned potential proposes how the ions follow a strain or a field, and directions in which it slides are pinned. That can leave one cell's modulus a fifth too high. The moduli are Voigt's averages, an upper bound. Neighbours are counted within 0.4 Å of the sum of their covalent radii but not across four-membered rings, and their means are over the atoms. The mean bond length averages each kind of bond's median. The formation energy is from the elements' crystals and molecules, whose runs had their own cutoff and k-meshes, with no correction. The electrons' responses are plain r²SCAN's. The spectrum is our DFT code's, of independent electrons on a 2×2×2 mesh, with the empty bands raised by HSE06's shift. Tauc's line is fitted where α is 100,000 to 400,000 per cm. The index is at 1550 nm, from that spectrum alone. The index leaves out the defects' absorption, below the Tauc gap or under 0.25 eV in r²SCAN. From that cut up to the foot of the range of Tauc's fit, or to 0.2 eV above the cut if that is higher, ε₂ is capped by a curve of Tauc's form, (1 − cut/E)², which is scaled to meet the spectrum there, so that ε₂ falls to zero with no step. That shape is a choice. The cut, and the share of ε₂ that the cap keeps, are the whole glass's. A nearly gapless cell's index can be a fifth from the others'. In plain r²SCAN this cell's gap is 0.68 eV at Γ, but 0.50 eV on the spectrum's mesh, so a gap at Γ overstates its band gap.", "check_against_measurements": {"summary": "Against measurements on chalcogenide films and glasses, this method's mean error, and its root-mean-square error in a change, were: density 3% low and 4% (32 cases, and 1 with no value); Young's modulus 14% low and 20% (32 cases); index 7% high and 11% (18 cases); dielectric constant κ 4% high and 24% (8 cases, and 2 with no value); Tauc gap 22% low and 29% (27 cases). Over amorphous materials of all sorts, they were 1% high and 2% for 50 bond lengths, and 1% high and 13% for 53 coordination numbers. Between like materials the Tauc gap did no better than predicting no change. There were too few cases to judge dielectric constant κ. No formation energy or thermal conductivity was compared. The check didn't have the cap on the spectrum, or our DFT code's relaxation, spectra and levels, so the errors with those are untested.", "properties": {"density": {"bar": "met", "least_change_taken_as_resolved": "10%"}, "Young's modulus": {"bar": "missed, with an error in a change of 20%, against a bar of 13% and 44% for predicting no change", "least_change_taken_as_resolved": "22%"}, "refractive index": {"bar": "missed, with an error in a change of 11%, against a bar of 3.5% and 22% for predicting no change", "least_change_taken_as_resolved": "13%"}, "mean bond length": {"bar": "missed, with an error in a change of 2.7% among films, against a bar of 2% and 22% for predicting no change", "least_change_taken_as_resolved": "4%"}, "mean coordination number": {"bar": "missed, with an error in a change of 13% (15% among films), against a bar of 10% and 69% for predicting no change", "least_change_taken_as_resolved": "17%"}}, "failed": {"Tauc gap, between like materials": "an error in a change of 29%, against a bar of 9% and 24% for predicting no change"}}, "atoms_in_the_cell": {"As": 46, "Sb": 18, "Se": 36}, "density_g_per_cm3": 4.891, "youngs_modulus_gpa": null, "mean_coordination": 2.64, "mean_bond_length_angstrom": 2.535, "formation_energy_ev_per_atom": 0.002, "refractive_index": 3.471, "tauc_gap_ev": 0.953, "bulk_modulus_gpa": null, "shear_modulus_gpa": null, "hse06_gap_between_levels_at_gamma_ev": 0.988, "failures": ["It gave no response to a field. As VASP had left it, its gap in r²SCAN is under 0.25 eV, which is too narrow for a finite field."], "structure_from_the_learned_potential": {"cubic_cell_side_angstrom": 14.16, "positions_angstrom": {"As": [[2.18, 3.187, 14.108], [7.86, 5.836, 0.58], [8.442, 8.653, 2.586], [0.881, 5.195, 13.348], [6.664, 8.571, 13.391], [12.289, 9.769, 11.169], [7.7, 8.081, 6.401], [11.856, 12.506, 8.886], [7.447, 9.773, 4.573], [10.571, 9.959, 2.973], [12.084, 13.822, 10.979], [2.456, 12.247, 6.378], [7.036, 4.647, 7.611], [14.107, 8.802, 1.358], [7.022, 3.636, 13.981], [1.748, 12.365, 3.241], [10.695, 6.555, 8.946], [13.237, 10.999, 0.598], [7.702, 10.181, 0.801], [13.196, 6.865, 8.937], [3.649, 3.106, 12.072], [12.569, 8.928, 7.648], [1.527, 8.616, 10.672], [4.603, 10.94, 6.251], [13.477, 7.597, 11.28], [11.011, 9.889, 0.556], [13.772, 11.317, 12.372], [13.815, 13.842, 8.057], [11.67, 0.222, 5.147], [13.363, 12.019, 3.215], [8.351, 2.524, 5.002], [2.486, 7.035, 13.937], [12.086, 1.277, 7.353], [5.476, 7.16, 5.855], [4.085, 14.116, 6.148], [6.387, 2.539, 6.493], [4.066, 5.406, 0.829], [13.784, 9.596, 3.706], [5.001, 9.151, 4.492], [2.527, 12.608, 8.844], [3.326, 7.134, 11.598], [0.584, 0.777, 10.092], [7.307, 4.208, 3.491], [8.68, 12.371, 9.695], [5.19, 4.846, 12.89], [13.48, 10.626, 9.207]], "Sb": [[3.757, 0.148, 0.202], [9.304, 13.056, 5.185], [12.151, 3.485, 4.344], [4.386, 3.656, 5.016], [11.027, 1.987, 9.991], [12.744, 2.897, 0.477], [1.978, 4.912, 10.888], [4.313, 7.426, 8.291], [9.211, 5.824, 11.191], [5.205, 10.875, 1.503], [0.292, 5.706, 2.539], [1.331, 5.904, 6.29], [6.317, 12.544, 11.731], [6.399, 1.218, 9.49], [9.742, 4.764, 7.046], [7.895, 9.341, 11.167], [9.692, 0.728, 14.053], [5.312, 12.043, 8.898]], "Se": [[10.238, 8.828, 8.364], [2.379, 6.319, 3.915], [12.557, 6.087, 4.285], [4.789, 9.62, 9.783], [2.674, 0.877, 8.723], [5.529, 12.615, 4.839], [3.161, 1.405, 4.475], [5.881, 6.627, 1.857], [3.242, 4.379, 7.279], [2.078, 8.241, 7.199], [7.055, 0.885, 11.977], [10.428, 12.913, 12.493], [10.658, 2.708, 12.676], [6.126, 2.772, 1.897], [8.726, 0.387, 8.579], [9.839, 7.992, 12.399], [2.092, 12.39, 0.853], [3.715, 13.284, 12.01], [13.308, 3.233, 6.64], [6.959, 3.747, 9.849], [13.578, 2.906, 9.988], [0.48, 1.595, 13.456], [12.022, 7.702, 0.736], [0.203, 3.045, 2.919], [2.025, 9.976, 3.447], [9.191, 6.536, 5.265], [12.727, 12.258, 5.564], [7.292, 7.072, 9.98], [9.249, 4.703, 2.193], [1.696, 10.164, 12.461], [9.831, 12.228, 2.744], [7.989, 0.591, 3.69], [4.698, 9.933, 13.275], [6.003, 13.297, 1.009], [11.737, 0.785, 1.554], [7.74, 11.163, 7.941]]}}, "structure_relaxed_by_dft": {"cubic_cell_side_angstrom": 14.227, "positions_angstrom": {"As": [[2.438, 3.182, 0.242], [8.005, 6.181, 0.854], [8.319, 8.788, 2.72], [1.098, 5.222, 13.793], [6.989, 8.45, 13.312], [12.533, 9.821, 11.37], [7.697, 8.503, 6.558], [11.955, 12.37, 9.05], [7.482, 10.13, 4.642], [10.536, 9.907, 2.889], [12.057, 13.65, 11.18], [2.42, 12.391, 6.495], [6.488, 4.601, 7.3], [13.984, 8.697, 1.351], [7.333, 3.984, 14.068], [2.238, 12.191, 3.171], [11.508, 6.423, 8.47], [12.951, 10.872, 0.707], [7.738, 10.17, 0.737], [13.82, 7.016, 9.212], [3.875, 3.302, 12.404], [13.177, 9.034, 7.869], [1.707, 8.804, 10.977], [4.694, 11.341, 6.414], [13.793, 7.726, 11.589], [10.852, 9.574, 0.459], [13.923, 11.368, 12.714], [13.669, 13.882, 8.066], [11.896, 0.07, 4.981], [13.892, 11.919, 3.334], [8.129, 2.403, 5.085], [2.67, 7.147, 14.144], [11.846, 1.105, 7.263], [5.605, 7.441, 5.837], [3.807, 0.218, 6.088], [5.904, 2.505, 6.213], [4.248, 5.521, 0.915], [0.029, 9.473, 3.716], [5.036, 9.565, 4.695], [2.662, 12.899, 8.914], [3.39, 7.143, 11.762], [0.352, 0.777, 10.092], [7.375, 4.223, 3.563], [8.421, 13.314, 9.798], [5.408, 5.128, 13.047], [13.82, 10.758, 9.503]], "Sb": [[3.849, 0.185, 0.102], [9.486, 13.114, 4.976], [11.231, 3.85, 4.999], [4.036, 3.684, 4.599], [10.763, 1.614, 10.263], [13.007, 2.685, 0.46], [1.987, 4.883, 11.276], [4.204, 7.384, 8.1], [9.773, 5.443, 10.329], [5.165, 10.708, 1.129], [13.906, 5.497, 2.594], [1.118, 6.172, 6.214], [6.676, 12.878, 12.031], [5.505, 1.648, 10.107], [9.286, 4.896, 7.038], [8.852, 8.911, 11.366], [9.897, 0.413, 14.213], [5.595, 11.816, 9.03]], "Se": [[10.826, 8.722, 8.473], [1.862, 6.37, 3.707], [12.431, 6.105, 4.707], [4.968, 9.342, 9.645], [2.448, 1.049, 8.698], [5.609, 13.058, 5.073], [2.924, 1.353, 4.158], [5.966, 6.81, 2.059], [2.984, 4.425, 6.893], [2.244, 8.504, 6.816], [7.191, 1.239, 12.068], [10.251, 12.671, 12.492], [10.524, 2.476, 12.76], [6.37, 2.865, 1.771], [6.965, 0.284, 8.294], [10.246, 6.966, 12.403], [1.75, 13.081, 0.986], [4.035, 13.332, 11.952], [13.064, 3.082, 6.643], [6.526, 4.026, 9.645], [13.154, 2.761, 10.144], [0.841, 1.834, 13.241], [11.873, 7.467, 1.036], [14.208, 2.95, 2.833], [2.246, 9.786, 2.818], [9.144, 6.933, 5.465], [12.804, 12.1, 5.49], [7.865, 7.106, 9.713], [9.379, 4.866, 2.445], [1.825, 10.269, 12.893], [9.873, 12.2, 2.58], [8.181, 0.62, 3.516], [5.118, 9.958, 12.833], [5.862, 13.218, 1.173], [12.224, 0.333, 1.148], [8.203, 11.296, 8.532]]}}, "structure_as_vasp_had_left_it": {"cubic_cell_side_angstrom": 14.171, "positions_angstrom": {"As": [[2.311, 3.199, 0.139], [7.968, 5.73, 0.586], [8.447, 8.646, 2.58], [1.012, 5.253, 13.599], [6.72, 8.525, 13.304], [12.336, 9.704, 11.207], [7.633, 8.056, 6.422], [11.83, 12.458, 8.952], [7.499, 9.794, 4.589], [10.551, 9.982, 2.894], [12.042, 13.728, 11.098], [2.45, 12.336, 6.383], [6.87, 4.698, 7.475], [14.105, 8.789, 1.333], [7.037, 3.542, 14.059], [1.799, 12.363, 3.292], [10.801, 6.349, 9.023], [13.194, 10.986, 0.601], [7.749, 10.141, 0.722], [13.311, 6.835, 8.974], [3.703, 3.121, 12.206], [12.577, 8.865, 7.686], [1.627, 8.679, 10.691], [4.602, 10.988, 6.222], [13.619, 7.594, 11.328], [11.025, 9.814, 0.466], [13.802, 11.3, 12.399], [13.715, 13.897, 8.042], [11.724, 0.182, 5.096], [13.426, 12.011, 3.296], [8.249, 2.488, 5.091], [2.645, 7.13, 14.026], [12.007, 1.341, 7.301], [5.445, 7.134, 5.791], [4.05, 0.062, 6.112], [6.168, 2.586, 6.428], [4.17, 5.462, 0.886], [13.879, 9.577, 3.703], [5.064, 9.196, 4.445], [2.591, 12.634, 8.865], [3.377, 7.12, 11.638], [0.474, 0.747, 10.102], [7.344, 4.235, 3.544], [8.837, 12.722, 9.424], [5.276, 4.866, 12.952], [13.504, 10.55, 9.228]], "Sb": [[3.795, 0.212, 0.277], [9.355, 13.075, 5.134], [11.743, 3.833, 4.782], [4.221, 3.713, 4.889], [10.935, 1.922, 10.181], [12.865, 2.88, 0.556], [1.974, 4.892, 11.083], [4.262, 7.359, 8.214], [9.092, 5.7, 11.173], [5.246, 10.847, 1.38], [0.104, 5.732, 2.559], [1.202, 6.067, 6.331], [6.258, 12.719, 11.887], [6.293, 1.298, 9.288], [9.77, 4.658, 7.049], [8.105, 9.32, 11.17], [9.787, 0.589, 14.168], [5.374, 11.912, 8.92]], "Se": [[10.269, 8.629, 8.478], [2.227, 6.359, 3.92], [12.559, 6.248, 4.547], [4.907, 9.514, 9.791], [2.615, 0.865, 8.754], [5.609, 12.732, 4.918], [3.115, 1.404, 4.336], [6.058, 6.678, 1.864], [3.128, 4.441, 7.201], [2.155, 8.417, 7.113], [7.194, 0.999, 11.721], [10.328, 12.771, 12.525], [10.558, 2.629, 12.748], [6.062, 2.803, 1.997], [8.542, 0.554, 8.079], [9.842, 7.813, 12.461], [2.073, 12.512, 0.884], [3.76, 13.474, 12.008], [13.533, 3.007, 6.458], [6.59, 3.885, 9.699], [13.406, 2.878, 10.087], [0.623, 1.748, 13.36], [12.023, 7.623, 0.777], [0.096, 3.16, 2.876], [2.085, 9.956, 3.384], [9.204, 6.563, 5.357], [12.629, 12.154, 5.602], [7.355, 7.128, 9.917], [9.316, 4.583, 2.248], [1.72, 10.146, 12.583], [9.738, 12.231, 2.657], [8.002, 0.623, 3.674], [4.753, 9.945, 13.149], [6.083, 13.282, 0.886], [11.957, 0.633, 1.444], [7.924, 11.153, 8.012]]}}, "notes_on_the_results": {"why_null": "Values of youngs_modulus_gpa, bulk_modulus_gpa and shear_modulus_gpa that aren't known to be sound are left out."}, "run_times": ["melt and quench on a learned NEP in LAMMPS, and an anneal on PET-MAD-S 1.6, 6 runs (100 atoms): 1,048 to 1,310 s each on 4 vCPUs (AMD EPYC).", "r²SCAN+rVV10 relaxation in our DFT code, 6 runs (100 atoms): 68 to 348 s each on 8 vCPUs (AMD EPYC, Intel Xeon).", "r²SCAN optical spectrum and HSE06 levels in our DFT code, 6 runs (100 atoms): 118 to 160 s each on 16 vCPUs (AMD EPYC, Intel Xeon)."]}